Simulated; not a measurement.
{"formula": "ScTaSn", "space_group": "P4/nmm", "property": "electric field gradients and quadrupole couplings", "method": {"name": "r²SCAN", "program": "dft", "known_error": "In our tests on 74 crystals, none a known magnet or with a U, 83 quadrupole couplings lay typically 10% from the measured ones, but small ones can be far off, and in four salts with nearly degenerate d orbitals Fe's Mössbauer splittings were mostly 1.6 to 3 times too large."}, "notes": ["The gradients are for atoms at rest. Vzz is the tensor's principal value of largest size. A coupling is the size of eQVzz/h, for the isotope's tabulated quadrupole moment Q (Stone, IAEA, INDC(NDS)-0833, 2021).", "Spin–orbit coupling is left out, which can move the gradients at and beside Ta and Sn. In our tests it moved some heavy elements' by next to nothing, and Bi's in Bi₂Se₃ by over half.", "The gradients are those of the magnetic state, whose order, uneven filling of the orbitals or slight distortion can give a site a gradient or an asymmetry that the structure's symmetry forbids. Where it makes a site's atoms differ, the largest is given. An NQR line leaves out the hyperfine field of that order, which would split it."], "caution": "Some of these results are doubtful; see the notes after them.", "values": {"sites": {"Sc": {"Vzz_1e21_V_per_m2": -2.31, "asymmetry": 0.0, "Vzz_axis": "along c (towards a neighbouring Sn)", "isotope": "45Sc", "quadrupole_coupling_size_MHz": 12.3, "highest_NQR_line_MHz": 2.64}, "Ta": {"Vzz_1e21_V_per_m2": 10.3, "asymmetry": 0.0, "isotope": "181Ta", "quadrupole_coupling_size_MHz": 788, "highest_NQR_line_MHz": 169}, "Sn": {"Vzz_1e21_V_per_m2": -3.78, "asymmetry": 0.0}}}, "structure": {"origin_choice": 2, "cell": {"a": 4.094, "c": 7.704}, "sites": [["Sc", "2c", 0.25, 0.25, 0.3384], ["Ta", "2a", 0.75, 0.25, 0], ["Sn", "2c", 0.25, 0.25, 0.7281]], "relaxed_in": "r²SCAN", "starting_structure": "a calculated one from the Alexandria database"}, "ground_state": {"method": "r²SCAN", "program": "dft", "energy_above_hull_meV_per_atom": 55, "magnetic_order": "ferromagnetic", "kind_of_order_is_decided_in_this_method": false}, "notes_on_the_results": {"notes": ["At Ta and Sn, a coarser mesh of k-points may change the gradient by up to a quarter, or by 0.04 × 10²¹ V/m² where it is small.", "The remaining notes are on the crystal's structure and ground state.", "The magnetic order is undecided, since the lowest states are too close to rank with confidence. DFT often gives a metal weak moments that the real one lacks, so this one's may not be real."]}, "run_times": {"this_property": ["r²SCAN single point with electric field gradients, 2 runs (6 atoms, spin-polarised): 25 s (1,440 k-points) and 37 s (3,072 k-points) on 16 vCPUs (AMD EPYC)."]}}